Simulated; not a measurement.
{"material": "amorphous SiO₂/largely crystalline HfO₂ with an oxide layer of 75% Li and 25% Al", "family": "dipole layers between amorphous silica and largely crystalline hafnia", "design": {"dopant": "Al", "codopant": "Li", "share": 75}, "added_cations_1e14_per_cm2": {"Al": 1.81, "Li": 5.44}, "method": "Learned potentials made this structure. NEP89 quenched the two films, and PET-MAD relaxed them, and then, with every mass set to 25 u, melted the middle of the stack at 5000 K, held it at 3200 K for 4.5 ps, cooled it to 1400 K in 9 ps and then to 100 K, and relaxed it. r²SCAN at 500 eV (PAW, Γ point, dipole correction) then relaxed it for up to 12 steps, towards 0.12 eV/Å. Atoms tagged 0 stayed where the potentials put them, and those tagged 2 moved as one body. The undoped stacks' and crystalline oxides' values were calculated beforehand in the DFT code, with the same PAW files. A threshold shift is the vacuum step of a blank, which is the same stack with a layer of HfO₂, less this stack's.", "check_against_measurements": "This method missed its check: for six elements, differences between mean shifts were 0.32 V off, where 0.25 was allowed and predicting no change gives 0.44. That supports a large change's direction, and not its size. The other quantities are unchecked. Measured with Al alone, in other stacks: +40 mV for each 10¹⁴/cm² (Suarez-Segovia et al., IEEE Electron Device Letters), and +0.12 V for 0.56 nm of its oxide (Zheng et al., IEEE Transactions on Electron Devices, 2022). No measured shift was compared for Li.", "limits": "There is no silicon channel, gate metal or fixed charge, and the layer was put at the interface by hand. The potentials have no explicit long-range electrostatics. PET-MAD's energies favour large dipoles more than r²SCAN's do, so it probably exaggerates differences between layers. The slab's free faces can set its gap. The melt's height is fixed by an assumed volume for each oxide, which the added thickness mostly repeats.", "note": "This is one small glass. Its step scatters from glass to glass by 0.6 to 1.2 V, depending on the layer, so only the mean of many is a prediction. A state's shares are as the DFT code divides it among the atoms, and another division would give other shares.", "zero_of_the_shifts": "The blank only adds HfO₂ to HfO₂, which should shift nothing, yet its vacuum step lies 0.26 ± 0.05 V from that of the stack with no layer, for an unknown cause. So the zero of these shifts is unsure by about that much, and those from the blank were mostly more negative than the measured ones.", "threshold_shift_of_all_cells_V": {"mean": -0.633, "standard_error": 0.081, "cells": 126, "mean_from_the_stack_with_no_layer": -0.372}, "r2SCAN": {"vacuum_step_hafnia_less_silica_eV": -0.236, "slab_gap_eV": 4.286, "highest_filled_state_shares": {"Si": 0.0, "O": 0.95, "Hf": 0.04, "Li": 0.01, "Al": 0.0}, "lowest_empty_state_shares": {"Si": 0.23, "O": 0.68, "Hf": 0.01, "Li": 0.08, "Al": 0.0}, "threshold_shift_V": -1.237, "largest_force_left_eV_per_angstrom": 0.047, "dopants": {"Al": {"effective_coordination_number": 4.35, "oxygen_bond_angstrom": 1.823, "share_of_its_oxygens_on_Si": 0.44, "share_of_its_oxygens_on_Hf": 0.67}, "Li": {"effective_coordination_number": 3.06, "oxygen_bond_angstrom": 1.917, "share_of_its_oxygens_on_Si": 0.56, "share_of_its_oxygens_on_Hf": 0.56}}, "Si_O_Si_bridges": 42, "oxygens_on_one_Si": 12, "O_O_bonds": 0}, "structure_from_the_learned_potentials": {"cell_angstrom": [10.5, 10.5, 28.0], "elements": "Si Si O O O O O Si O O Si O O O Si O O O Si O O Si Si O O O O Si O O O O Si O Si O Si O Si O O O O O Si O Si Si Si O O Si Si O O O O O O Si O O O O O Si O Si Si O Si O O O O Hf O Hf Hf Hf O O O O O O Hf Hf Hf O O O Hf Hf Hf O O O O O Hf O O O O Hf Hf O O Hf O Hf O O O Hf Hf O O O Hf Hf O O Hf O Hf Hf O Hf O Hf O O O O O O O O O O O O Li Li O O Li Li O Al O Al Li Li O O", "tags": "00011101010000001100100100011011000111101101111110000000010110110001011022212212211211211212211211212222111122221212121212111122212211111111222211111111111111", "positions_angstrom": [[7.484, 8.54, 6.446], [7.099, 0.85, 6.435], [1.597, 6.34, 6.104], [3.012, 1.936, 14.795], [4.892, 5.659, 11.896], [7.429, 9.146, 15.025], [4.735, 9.194, 9.113], [8.376, 9.587, 10.434], [6.748, 2.186, 5.568], [9.465, 3.111, 11.446], [2.865, 2.581, 6.571], [6.34, 3.605, 7.679], [8.898, 7.745, 6.493], [1.711, 3.65, 6.134], [1.023, 4.974, 6.746], [5.766, 0.5, 7.335], [2.863, 7.729, 12.835], [7.439, 4.54, 12.371], [5.43, 6.338, 6.21], [4.28, 2.982, 5.931], [5.1, 3.326, 11.784], [6.027, 9.98, 8.585], [9.657, 0.68, 8.265], [4.226, 2.383, 18.595], [5.428, 6.012, 7.825], [2.886, 7.628, 8.061], [1.308, 4.886, 8.348], [3.767, 4.395, 11.713], [9.343, 5.553, 10.749], [9.919, 5.189, 6.554], [6.919, 10.245, 9.984], [3.121, 9.624, 14.964], [6.574, 5.019, 8.462], [10.076, 2.051, 9.059], [5.82, 3.424, 6.138], [0.498, 1.06, 11.451], [3.971, 0.608, 15.02], [2.769, 4.133, 12.897], [1.787, 8.186, 11.724], [6.456, 7.503, 5.78], [0.698, 9.168, 12.37], [1.428, 3.133, 10.336], [7.07, 8.876, 7.994], [8.7, 7.982, 10.476], [6.117, 4.61, 11.526], [6.52, 4.788, 10.008], [9.053, 4.589, 12.018], [10.273, 10.48, 12.507], [6.602, 7.735, 15.063], [3.097, 2.569, 8.171], [2.08, 8.963, 5.975], [1.762, 10.338, 6.805], [2.645, 7.499, 6.456], [8.332, 1.097, 7.455], [2.472, 10.2, 8.249], [7.482, 9.965, 5.635], [10.321, 6.966, 8.504], [2.658, 8.83, 10.502], [4.007, 6.961, 5.767], [9.945, 6.94, 10.148], [10.362, 0.636, 13.916], [2.395, 1.121, 6.05], [9.489, 10.037, 9.348], [3.389, 4.52, 10.125], [0.201, 0.15, 7.135], [9.241, 6.435, 7.383], [7.943, 5.784, 8.075], [0.058, 2.329, 10.562], [3.154, 8.936, 8.983], [8.762, 10.199, 11.89], [2.305, 3.778, 9.146], [5.884, 4.93, 5.482], [5.542, 4.265, 20.501], [5.544, 7.766, 20.495], [8.069, 0.772, 20.696], [7.895, 5.984, 17.076], [8.066, 7.77, 20.692], [4.285, 0.765, 22.079], [7.844, 9.403, 17.075], [9.535, 4.268, 22.091], [2.815, 7.762, 20.686], [2.797, 6.123, 15.039], [1.415, 6.039, 18.843], [0.294, 0.778, 20.497], [1.421, 9.504, 18.892], [9.426, 5.897, 18.551], [4.286, 4.263, 22.084], [7.822, 2.676, 16.92], [5.406, 0.796, 18.375], [5.575, 2.517, 22.458], [9.006, 7.722, 16.975], [0.291, 4.265, 20.508], [9.535, 7.768, 22.079], [2.472, 4.005, 14.991], [0.12, 4.273, 18.262], [3.136, 2.511, 22.513], [9.484, 9.851, 18.129], [1.39, 2.62, 18.876], [0.327, 9.52, 22.442], [6.993, 0.788, 16.852], [1.703, 9.516, 20.974], [0.293, 7.764, 20.497], [2.819, 0.768, 20.688], [3.136, 9.513, 22.5], [4.142, 5.981, 18.589], [0.3, 0.865, 18.436], [5.133, 4.141, 18.35], [3.734, 4.209, 16.695], [8.385, 6.023, 22.512], [9.538, 0.769, 22.082], [5.546, 0.775, 20.499], [1.699, 2.515, 20.987], [1.385, 7.843, 16.93], [5.575, 9.516, 22.446], [4.245, 0.521, 16.655], [6.951, 6.018, 20.984], [2.715, 9.504, 17.21], [8.067, 4.269, 20.704], [6.571, 4.267, 16.927], [3.137, 6.018, 22.51], [0.007, 7.752, 18.364], [6.954, 9.52, 20.983], [9.168, 4.424, 16.481], [5.302, 0.752, 14.169], [5.21, 7.73, 18.43], [9.503, 2.406, 18.01], [4.284, 7.763, 22.074], [1.699, 6.013, 20.986], [8.388, 9.519, 22.51], [2.675, 6.103, 17.156], [0.326, 6.02, 22.458], [6.951, 2.519, 20.989], [4.155, 9.526, 18.667], [1.519, 0.666, 16.905], [6.697, 6.135, 18.797], [6.721, 2.492, 18.821], [5.217, 7.735, 14.223], [1.292, 4.62, 16.692], [3.871, 7.798, 16.733], [8.256, 2.537, 14.977], [8.387, 2.518, 22.518], [5.575, 6.017, 22.451], [0.327, 2.515, 22.461], [2.816, 4.264, 20.701], [7.126, 0.479, 14.621], [5.628, 2.215, 13.227], [7.447, 6.378, 15.058], [6.71, 9.438, 18.785], [1.004, 2.129, 13.179], [0.961, 1.219, 15.236], [0.845, 7.094, 10.949], [3.448, 7.785, 14.597], [9.689, 4.85, 13.437], [9.553, 3.763, 14.816], [4.71, 7.457, 12.382], [2.768, 2.337, 17.5], [6.416, 7.778, 16.78], [0.691, 3.126, 14.736]]}, "structure_after_r2SCAN": {"cell_angstrom": [10.5, 10.5, 28.0], "elements": "Si Si O O O O O Si O O Si O O O Si O O O Si O O Si Si O O O O Si O O O O Si O Si O Si O Si O O O O O Si O Si Si Si O O Si Si O O O O O O Si O O O O O Si O Si Si O Si O O O O Hf O Hf Hf Hf O O O O O O Hf Hf Hf O O O Hf Hf Hf O O O O O Hf O O O O Hf Hf O O Hf O Hf O O O Hf Hf O O O Hf Hf O O Hf O Hf Hf O Hf O Hf O O O O O O O O O O O O Li Li O O Li Li O Al O Al Li Li O O", "tags": "00011101010000001100100100011011000111101101111110000000010110110001011022212212211211211212211211212222111122221212121212111122212211111111222211111111111111", "positions_angstrom": [[7.484, 8.54, 6.446], [7.099, 0.85, 6.435], [1.597, 6.34, 6.104], [2.849, 1.955, 14.535], [4.916, 5.606, 11.903], [7.312, 9.299, 14.877], [4.735, 9.194, 9.113], [8.374, 9.592, 10.426], [6.748, 2.186, 5.568], [9.531, 3.117, 11.426], [2.865, 2.581, 6.571], [6.34, 3.605, 7.679], [8.898, 7.745, 6.493], [1.711, 3.65, 6.134], [1.023, 4.974, 6.746], [5.766, 0.5, 7.335], [2.827, 7.719, 12.767], [7.433, 4.382, 12.309], [5.43, 6.338, 6.21], [4.28, 2.982, 5.931], [5.01, 3.271, 11.627], [6.027, 9.98, 8.585], [9.657, 0.68, 8.265], [4.077, 2.487, 18.446], [5.428, 6.012, 7.825], [2.886, 7.628, 8.061], [1.308, 4.886, 8.348], [3.738, 4.422, 11.638], [9.281, 5.54, 10.685], [9.919, 5.189, 6.554], [6.912, 10.27, 9.976], [2.938, 9.681, 14.818], [6.574, 5.019, 8.462], [10.076, 2.051, 9.059], [5.82, 3.424, 6.138], [0.539, 1.025, 11.409], [3.804, 0.643, 14.818], [2.702, 4.194, 12.784], [1.737, 8.174, 11.692], [6.456, 7.503, 5.78], [0.633, 9.142, 12.318], [1.492, 3.086, 10.311], [7.07, 8.876, 7.994], [8.674, 7.987, 10.466], [6.099, 4.519, 11.509], [6.503, 4.785, 9.999], [9.036, 4.576, 11.966], [10.272, 10.489, 12.482], [6.516, 7.874, 14.921], [3.097, 2.569, 8.171], [2.08, 8.963, 5.975], [1.762, 10.338, 6.805], [2.645, 7.499, 6.456], [8.332, 1.097, 7.455], [2.472, 10.2, 8.249], [7.482, 9.965, 5.635], [10.321, 6.966, 8.504], [2.609, 8.841, 10.476], [4.007, 6.961, 5.767], [9.912, 6.93, 10.14], [10.385, 0.655, 13.875], [2.395, 1.121, 6.05], [9.473, 10.017, 9.318], [3.376, 4.608, 10.053], [0.201, 0.15, 7.135], [9.241, 6.435, 7.383], [7.943, 5.784, 8.075], [0.107, 2.313, 10.558], [3.154, 8.936, 8.983], [8.757, 10.247, 11.852], [2.314, 3.791, 9.128], [5.884, 4.93, 5.482], [5.372, 4.407, 20.346], [5.374, 7.908, 20.34], [7.899, 0.914, 20.54], [7.769, 6.119, 16.928], [7.896, 7.912, 20.537], [4.115, 0.907, 21.924], [7.705, 9.557, 16.927], [9.365, 4.41, 21.936], [2.645, 7.904, 20.531], [2.686, 6.188, 14.918], [1.262, 6.179, 18.692], [0.125, 0.92, 20.342], [1.263, 9.631, 18.732], [9.279, 6.036, 18.404], [4.117, 4.405, 21.929], [7.687, 2.808, 16.782], [5.248, 0.912, 18.202], [5.405, 2.659, 22.303], [8.861, 7.873, 16.852], [0.121, 4.408, 20.352], [9.365, 7.911, 21.924], [2.374, 4.103, 14.874], [-0.031, 4.406, 18.123], [2.966, 2.653, 22.358], [9.344, 10.026, 17.947], [1.24, 2.774, 18.731], [0.157, 9.662, 22.286], [6.831, 0.932, 16.686], [1.534, 9.658, 20.819], [0.123, 7.906, 20.342], [2.649, 0.91, 20.533], [2.966, 9.655, 22.344], [4.005, 6.095, 18.42], [0.162, 1.008, 18.298], [4.995, 4.245, 18.198], [3.594, 4.259, 16.562], [8.216, 6.166, 22.357], [9.369, 0.911, 21.927], [5.376, 0.918, 20.344], [1.529, 2.658, 20.832], [1.254, 7.959, 16.786], [5.405, 9.658, 22.291], [4.134, 0.61, 16.442], [6.781, 6.16, 20.829], [2.564, 9.628, 17.057], [7.897, 4.411, 20.549], [6.443, 4.409, 16.783], [2.967, 6.16, 22.355], [-0.134, 7.893, 18.212], [6.784, 9.662, 20.828], [9.044, 4.546, 16.348], [5.093, 0.675, 13.884], [5.077, 7.849, 18.27], [9.355, 2.539, 17.884], [4.114, 7.905, 21.919], [1.529, 6.155, 20.831], [8.218, 9.661, 22.355], [2.523, 6.213, 17.025], [0.156, 6.162, 22.303], [6.781, 2.661, 20.834], [4.004, 9.648, 18.496], [1.441, 0.833, 16.804], [6.556, 6.296, 18.641], [6.56, 2.63, 18.661], [5.12, 7.833, 14.111], [1.159, 4.736, 16.557], [3.736, 7.904, 16.551], [8.221, 2.59, 14.884], [8.217, 2.66, 22.363], [5.405, 6.159, 22.296], [0.157, 2.657, 22.306], [2.646, 4.406, 20.546], [6.898, 0.68, 14.536], [5.153, 1.557, 12.365], [7.371, 6.523, 14.904], [6.561, 9.57, 18.625], [1.242, 2.032, 13.204], [0.834, 1.368, 15.195], [0.817, 7.061, 10.926], [3.366, 7.858, 14.546], [9.633, 4.954, 13.37], [9.483, 3.834, 14.722], [4.654, 7.417, 12.351], [2.596, 2.497, 17.4], [6.289, 7.914, 16.618], [0.615, 3.198, 14.62]]}, "run_times": ["melt and quench of 2 cells with the learned potential PET-MAD, 64 runs (158 atoms): 1,994 to 8,509 s each on 4 vCPUs (AMD EPYC, Intel Xeon).", "r²SCAN relaxation, 126 runs (158 atoms): 89 to 1,089 s each on 16 vCPUs (AMD EPYC, Intel Xeon).", "HSE06 single point, 4 runs (158 atoms): 384 to 628 s each on 16 vCPUs (AMD EPYC, Intel Xeon)."]}